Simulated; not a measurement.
{"formula": "Fe7Ge4", "space_group": "Cmcm", "property": "plasma frequency and Fermi velocity", "method": {"name": "r²SCAN", "program": "The DFT code and BoltzTraP2 26.3.1", "known_error": "In our tests on 28 metals, its plasma frequencies missed the measured ones by 13% in the median and were mostly too high, most of all in the magnets Fe and FeSn, at 1.7 and 2.6 times the measured."}, "notes": ["BoltzTraP2 interpolated the bands from 2289 irreducible k-points. The sums over the Fermi surface are at 300 K, without spin–orbit coupling. The plasma frequency is Drude's, unscreened. All electrons are taken to have one mean free path λ, which isn't calculated. Correlations that make electrons heavier are left out.", "These are the figures of the magnetic order that is given, and can change much with that order.", "The remaining notes are on the crystal's structure and ground state.", "r²SCAN puts the magnetic metals Cr, Fe and Co too low in energy beside many of their compounds, so one that has been made can seem unstable, most of all where that element is among its competing phases.", "r²SCAN can give a metal moments that are too large, or that the real one lacks, and can choose the wrong order."], "caution": "The crystal's structure or ground state is in some doubt; see the notes after the results.", "structure": {"cell": {"a": 8.165, "b": 13.901, "c": 4.994}, "sites": [["Fe", "4a", 0, 0, 0], ["Fe", "4b", 0, 0.5, 0], ["Fe", "4c", 0, 0.1629, 0.25], ["Fe", "8d", 0.25, 0.25, 0], ["Fe", "8g", 0.2315, 0.9115, 0.25], ["Ge", "4c", 0, 0.3404, 0.25], ["Ge", "4c", 0, 0.8046, 0.25], ["Ge", "8g", 0.2241, 0.5876, 0.25]], "relaxed_in": "r²SCAN", "starting_structure": "a calculated one from the Alexandria database"}, "values": {"plasma_frequency_eV": 2.04, "rms_fermi_velocity_1e5_m_per_s": 1.92, "resistivity_times_mean_free_path_1e-16_ohm_m2": 27.1, "lowest_plasma_frequency_eV": 1.56, "highest_plasma_frequency_eV": 2.45, "resistivity_times_mean_free_path_along_best_axis_1e-16_ohm_m2": 20.6, "resistivity_times_mean_free_path_along_worst_axis_1e-16_ohm_m2": 42.1, "spin_polarisation_of_current_percent": 20}, "ground_state": {"method": "r²SCAN", "program": "dft", "energy_above_hull_meV_per_atom": 92, "magnetic_order": "ferrimagnetic", "kind_of_order_is_decided_in_this_method": false}, "notes_on_the_results": {"notes": ["The plasma frequency is 2.45 eV along c, 2.03 along a and 1.56 along b, with a root mean square of 2.04.", "The resistivity times λ is 20.6 × 10⁻¹⁶ Ω m² along c, 26.0 along a and 42.1 along b, with a harmonic mean of 27.1.", "The mean plasma frequency is 1.58 eV for the majority spin and 1.30 eV for the minority spin, which add in squares. In these sums the two spins have 0.11 and 0.45 states per eV and atom, with root-mean-square velocities of 3.42 and 1.35 × 10⁵ m/s. With one relaxation time, the current's spin polarisation is 20%, in favour of the majority spin.", "The remaining notes are on the crystal's structure and ground state.", "The crystal's relaxation began in space group P6_3/mmc with 22 atoms in the primitive cell, and didn't keep that symmetry.", "The magnetic order is undecided, since the lowest states are too close to rank with confidence.", "Against the structure on which the magnetic orders were first compared, the lowest one's relaxation shifts atoms by up to 0.14 Å."]}, "run_times": {"this_property": ["r²SCAN single point with band energies, 25 runs (22 atoms, 360 k-points, spin-polarised): from 66 s (bands at 60 k-points) to 2.1 min (bands at 254 k-points) on 16 vCPUs (AMD EPYC), summing to 43 min.", "BoltzTraP2, band interpolation and Boltzmann transport, 5 runs (22 atoms, 22 bands): from 4 s (60 irreducible k-points) to 46 s (2,289 irreducible k-points) on 4 vCPUs (AMD EPYC), summing to 67 s.", "Together these used 11 vCPU-hours."]}}